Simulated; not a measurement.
{"formula": "BaMg2AgSi", "space_group": "I4mm", "property": "electric field gradients and quadrupole couplings", "method": {"name": "r²SCAN", "program": "dft", "known_error": "In our tests on 74 crystals, 83 quadrupole couplings of various elements lay typically 10% from the measured ones, and within 25% four times in five, though small ones can be far off."}, "notes": ["The gradients are for atoms at rest. Vzz is the tensor's principal value of largest size. A coupling is the size of eQVzz/h, for the isotope's tabulated quadrupole moment Q (Stone, IAEA, INDC(NDS)-0833, 2021)."], "caution": "Some of these results are doubtful; see the notes after them.", "values": {"sites": {"Ba": {"Vzz_1e21_V_per_m2": 9.02, "asymmetry": 0.0, "isotope": "137Ba", "quadrupole_coupling_size_MHz": 51.5, "highest_NQR_line_MHz": 25.7}, "Mg": {"Vzz_1e21_V_per_m2": 0.91, "asymmetry": 0.74, "Vzz_axis": "at right angles to c", "isotope": "25Mg", "quadrupole_coupling_size_MHz": 4.39, "highest_NQR_line_MHz": 1.21}, "Ag": {"Vzz_1e21_V_per_m2": -9.89, "asymmetry": 0.0}, "Si": {"Vzz_1e21_V_per_m2": 2.35, "asymmetry": 0.0}}}, "structure": {"cell": {"a": 4.575, "c": 12.062}, "sites": [["Ba", "2a", 0, 0, 0], ["Mg", "4b", 0, 0.5, 0.2378], ["Ag", "2a", 0, 0, 0.3869], ["Si", "2a", 0, 0, 0.6089]], "relaxed_in": "r²SCAN", "starting_structure": "a calculated one from the Open Quantum Materials Database"}, "ground_state": {"method": "r²SCAN", "program": "dft", "energy_above_hull_meV_per_atom": 51, "magnetic_order": "none"}, "notes_on_the_results": {"notes": ["At Ba, Ag and Si, a coarser mesh of k-points may change the gradient by up to a quarter, or by 0.04 × 10²¹ V/m² where it is small."]}, "run_times": {"this_property": ["r²SCAN single point with electric field gradients, 2 runs (5 atoms): 16 s (1,600 k-points) and 35 s (3,200 k-points) on 4 vCPUs (AMD EPYC)."]}}